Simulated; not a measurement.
{"formula": "AgCrS2", "space_group": "R3m", "property": "lattice thermal conductivity", "of": {"temperature_K": 300}, "method": {"name": "the phonons' Boltzmann equation by relaxation times, with three-phonon and isotope scattering but none by spins, and wave-like tunnelling between branches, on forces from r²SCAN", "program": "The DFT code and phono3py 4.13, with our own scripts for the force constants", "known_error": "In our tests near 300 K, some in PBEsol, crystals that were too anharmonic for this method or had imaginary modes came out at 0.3 to 4 times the measured value."}, "notes": ["The forces are those of the antiferromagnetic state that was calculated, at 0 K. Heat that the spins carry is left out, and so is their scattering of phonons. That scattering would lower the lattice's part, above all where the spins are disordered. In our test at 300 K, MnF₂, MnO and MnTe, and NiO and Fe₂O₃ with a U, came out at 0.7 to 1.4 times their measured conductivities, but Cr₂O₃ at 3.4 times.", "Wavevectors q are in the reciprocal axes of the conventional cell.", "The remaining notes are on the crystal's structure and ground state.", "A real form can lie above another if it is made at high pressure or temperature. DFT can also misrank two forms, as r²SCAN puts rutile above anatase, and hcp Co above bcc.", "r²SCAN can choose the wrong magnetic order, or give one to a crystal that really has none."], "caution": "Some of these results are doubtful; see the notes after them.", "structure": {"cell": {"a": 3.529, "c": 20.387}, "sites": [["Ag", "3a", 0, 0, 0], ["Cr", "3a", 0, 0, 0.1537], ["S", "3a", 0, 0, 0.4206], ["S", "3a", 0, 0, 0.8816]], "relaxed_in": "r²SCAN", "starting_structure": "a measured one from the Crystallography Open Database"}, "values": {"conductivity_W_per_m_K": null}, "ground_state": {"method": "r²SCAN", "program": "dft", "energy_above_hull_meV_per_atom": 13, "magnetic_order": "antiferromagnetic"}, "notes_on_the_results": {"notes": ["The conductivity isn't settled, since the fitted force constants give imaginary phonons, among them one of 14i cm⁻¹ at q = (1/3, 1/3, 0) (in the Brillouin zone of R3m), moving the atoms mostly perpendicular to c, with 100% of its kinetic energy on Ag, so the crystal may be unstable at 0 K in this method, though the error from the fit or the k-points can be as large in a soft mode.", "With the imaginary modes simply left out, phono3py gives 0.73 W/(m K) at 300 K, as a mean over directions, with principal values from 0.40 to 0.89. That is by relaxation times and tunnelling, and without four-phonon scattering. It may be far off, and counts as no value. In our test in DFT, five real crystals with modes of up to 110i cm⁻¹ came out at 0.3 to 1.9 times their measured conductivities.", "A separate calculation of its harmonic spectrum, by frozen waves, found no imaginary mode at its own wavevectors.", "The remaining notes are on the crystal's structure and ground state.", "The crystal lies 13 meV per atom above another structure of this formula, one built by analogy with a form of AuCrS₂, in space group R-3m.", "Without a U, the gap in r²SCAN of a compound with moments on an open d shell can be several times too narrow."]}, "run_times": {"this_property": ["Drawing of randomly displaced supercells: 1 s on 4 vCPUs (AMD EPYC).", "r²SCAN single point, 112 runs (spin-polarised): from 11 s (24 atoms, 18 k-points) to 38 s (40 atoms, 20 k-points) on 16 vCPUs (AMD EPYC), summing to 40 min.", "PBEsol+U single point, 2 runs (8 atoms, spin-polarised): 6 s (100 k-points) and 8 s (289 k-points) on 4 vCPUs (AMD EPYC).", "PBEsol+U relaxation (8 atoms, 100 k-points, spin-polarised, 5 steps): 12 s on 4 vCPUs (AMD EPYC).", "PBEsol+U single point with band energies, 2 runs (8 atoms, 289 k-points, spin-polarised): 15 s (bands at 25 k-points) and 28 s (bands at 112 k-points) on 4 vCPUs (AMD EPYC).", "PBEsol+U DFPT permittivity and Born charges with their ground state (8 atoms, 196 k-points, 448-point k-mesh for the field's response in a reduced basis, 1,920-point k-mesh for the sum of the electric susceptibility, spin-polarised): 4.2 min on 16 vCPUs (AMD EPYC).", "phono3py, harmonic phonons, after a fit of force constants to given forces (4 atoms, 3,969 q-points): 14 s on 16 vCPUs (AMD EPYC).", "phono3py, phonon Boltzmann transport by relaxation times with three-phonon scattering, after a fit of force constants to given forces (4 atoms, 3,969 q-points): 4.7 min on 16 vCPUs (AMD EPYC).", "Together these used 13 vCPU-hours."]}}